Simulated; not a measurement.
{"formula": "LaHf2F11", "space_group": "Ibam", "property": "refractive index and optical absorption", "method": {"name": "r²SCAN by independent particles, moved to HSE06's gap, without excitons, local fields, phonons or spin–orbit coupling", "program": "dft", "known_error": "In our tests on 54 crystals with direct gaps over 1.2 eV, it missed the refractive index measured below the gap by 3% on average, while Abbe numbers were about a quarter too high, and absorption near the edge was often only half the measured."}, "notes": ["r²SCAN misplaces the f levels of La, so the transitions from or to them are unreliable.", "The onsets rest on HSE06's gap, which is too narrow in such halides, and leave out excitons, which lower a real edge and so take back part of that error. In our tests on five, that gap lay from 1.5 eV under the measured edge of absorption to 0.3 above it.", "Coordinates of k are in the reciprocal axes of the conventional cell.", "The remaining notes are on the crystal's structure and ground state.", "The gap of a halide in r²SCAN is typically 25 to 35% too narrow, by our tests."], "structure": {"cell": {"a": 7.76, "b": 10.089, "c": 11.146}, "sites": [["La", "4a", 0, 0, 0.25], ["Hf", "8j", 0.1314, 0.3196, 0], ["F", "4d", 0.5, 0, 0], ["F", "8j", 0.1314, 0.7196, 0], ["F", "16k", 0.1022, 0.1879, 0.1351], ["F", "16k", 0.238, 0.0768, 0.3732]], "relaxed_in": "r²SCAN", "starting_structure": "a calculated one from the Materials Project"}, "values": {"refractive_index_at_long_wavelengths": 1.49, "electronic_permittivity": 2.21, "refractive_index_at_589_nm": 1.49, "refractive_index_at_589_nm_by_polarisation": {"along a": 1.49, "along b": 1.5, "along c": 1.49}, "birefringence_at_long_wavelengths": 0.01, "birefringence_at_589_nm": 0.011, "abbe_number": 92, "onset_of_direct_absorption_at_1_per_μm_eV": 9.22, "onset_above_band_gap_eV": 0.21, "onset_of_direct_absorption_at_10_per_μm_eV": 9.46, "direct_absorption_at_589_nm_per_μm": 0, "efficiency_of_an_ideal_solar_cell_0.5_μm_thick_by_direct_absorption_percent": 0.0}, "ground_state": {"method": "r²SCAN", "program": "dft", "energy_above_hull_meV_per_atom": 8, "magnetic_order": "none"}, "notes_on_the_results": {"notes": ["Every transition is moved up by 1.82 eV, which makes the least direct gap 9.11 eV, as in HSE06. The band gap in HSE06 is 9.01 eV, and without phonons nothing is absorbed between the two.", "The transition across r²SCAN's least direct gap, at the zone-boundary point k = (0, 0, 1), is forbidden or nearly so: its Kane energy 2|p|²/m is under 0.01 eV. The first transition at that point whose mean Kane energy is 1 eV or more lies 1.40 eV higher.", "The polarisations' onsets lie close together: their spread, from where one reaches 1 per μm to where all do, is 0.06 eV.", "Up to 16 eV, the mean ε₂, smoothed, has peaks of 2.3 at 11.0 eV and 3.1 at 13.6 eV."]}, "run_times": {"this_property": ["HSE06 single point with band energies (28 atoms, 16 k-points, bands at 4 k-points): 36 s on 16 vCPUs (AMD EPYC).", "r²SCAN single point with independent-particle optics, 2 runs (28 atoms, 45 k-points): 52 s (1 k-point for the optics, 111 empty bands) and 16 min (147 empty bands) on 4 vCPUs (AMD EPYC).", "Together these used 78 vCPU-minutes."]}}